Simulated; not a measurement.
{"formula": "Sr3MoN4", "space_group": "Pmn2_1", "property": "Bader charges", "method": {"name": "r²SCAN, with Bader's analysis of the density", "program": "our DFT code", "known_error": "In our tests on over 100 crystals, our DFT code's and VASP's mean charges of an element differed by 0.01 e in the median, and by about 0.3 e at most, in perchlorates, where our DFT code's match a calculation with all the electrons."}, "notes": ["Sites are numbered by element in the order of the structure's list, and are given only where an element's atoms differ by 0.05 e or more.", "A Bader charge is not an oxidation state: in a salt it's usually smaller, and in an alloy it also counts how the atoms share the space.", "Our own script averages the atoms' charges, and gives any maximum of the density on a bond between two like atoms of a non-metal or metalloid to those atoms.", "The remaining notes are on the crystal's structure and ground state.", "The gap in r²SCAN is typically 20 to 30% too narrow, by our tests."], "caution": "The crystal's structure or ground state is in some doubt; see the notes after the results.", "structure": {"cell": {"a": 7.936, "b": 6.904, "c": 5.628}, "sites": [["Sr", "2a", 0, 0.1429, 0], ["Sr", "4b", 0.243, 0.3257, 0.4991], ["Mo", "2a", 0, 0.8208, 0.4624], ["N", "2a", 0, 0.0871, 0.5393], ["N", "2a", 0, 0.8157, 0.1368], ["N", "4b", 0.2021, 0.6922, 0.5465]], "relaxed_in": "r²SCAN", "starting_structure": "a calculated one from the Alexandria database"}, "values": {"mean_charges_e": {"Sr": 1.48, "Mo": 2.16, "N": -1.65}, "charges_of_unlike_sites_e": {"N1": -1.67, "N2": -1.57, "N3": -1.68}, "mean_basin_volumes_Å3": {"Sr": 19.6, "Mo": 12.7, "N": 20.7}}, "ground_state": {"method": "r²SCAN", "program": "our DFT code", "energy_above_hull_meV_per_atom": 59, "magnetic_order": "none"}, "notes_on_the_results": {"notes": ["The remaining notes are on the crystal's structure and ground state.", "The crystal lies 59 meV per atom above another structure of this formula, a measured one (COD 8101306) in space group C2/c."]}, "run_times": {"this_property": ["Our DFT code, r²SCAN single point with Bader charges (16 atoms, 120 k-points): 40 s on 4 vCPUs (AMD EPYC)."]}}